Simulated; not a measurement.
{"material": "amorphous Si₅₈Al₂₄Sr₁₁B₇ oxide", "nominal_atomic_percent": {"Al": 8.78, "B": 2.56, "O": 63.44, "Si": 21.21, "Sr": 4.02}, "how_its_cells_were_made": "The learned potential PET-MAD-S 1.6 cooled 6 melts of about 99 atoms (starting temperature 4100 to 4400 K) at 110 to 120 K/ps, with its pressure corrected to DFT's, to 45% of their starting temperature, and then to 300 K in a few ps. VASP, in r²SCAN+rVV10 without spin, then relaxed each glass's atoms and volume at 0 K. Springs kept the hot anions from pairing. So fast a quench leaves more disorder than a real glass has, and the composition may really crystallise or unmix.", "cell": "Number 4 of 6. One cell's values scatter about the glass's.", "atoms_in_the_cell": {"Al": 9, "B": 3, "O": 64, "Si": 21, "Sr": 4}, "structure": {"method": "A learned potential's quench, last relaxed in r²SCAN+rVV10 by our DFT code.", "cubic_cell_side_angstrom": 11.228, "positions_angstrom": {"Al": [[10.66, 2.89, 4.05], [8.01, 1.28, 11.2], [10.01, 3.1, 6.9], [0.76, 8.21, 6.46], [5.58, 8.2, 10.58], [6.91, 3.77, 1.12], [9.8, 2.71, 1.47], [4.36, 7.37, 8.3], [1.37, 5.41, 4.58]], "B": [[8.74, 11.1, 2.12], [10.92, 5.13, 2.37], [7.33, 9.13, 1.67]], "O": [[4.25, 1.27, 6.67], [8.36, 3.03, 0.31], [10.71, 4.55, 7.62], [6.25, 9.82, 9.87], [1.41, 9.46, 7.63], [0.34, 6.85, 4.87], [3.93, 8.51, 9.68], [3.88, 2.88, 3.39], [10.77, 8.81, 9.55], [0.02, 2.01, 2.64], [3.96, 5.71, 8.19], [4.05, 3.03, 8.57], [6.05, 4.48, 11.03], [6.01, 3.26, 6.84], [1.76, 10.12, 10.12], [6.03, 7.25, 9.05], [1.74, 4.4, 8.66], [6.08, 1.16, 8.49], [6.23, 2.52, 2.14], [4.1, 11.23, 9.6], [3.93, 8.66, 4.26], [2.02, 0.87, 1.11], [10.95, 2.29, 5.64], [9.09, 5.89, 4.17], [11.15, 2.36, 0.23], [10.35, 4.46, 1.38], [10.93, 6.5, 2.4], [6.34, 0.93, 11.01], [8.02, 8.14, 7.76], [4.38, 0.57, 2.22], [8.55, 3.61, 6.2], [6.73, 8.35, 0.78], [4.38, 4.81, 1.72], [8.91, 10.61, 7.74], [1.11, 6.75, 7.4], [4.82, 6.84, 0.26], [10.3, 8.67, 6.48], [9.62, 2.05, 8.24], [9.04, 3.29, 3.36], [1.6, 4.55, 6.02], [3.21, 11.13, 4.87], [2.03, 3.46, 1.64], [1.42, 9.26, 5.11], [8.21, 10.12, 1.25], [6.08, 7.53, 5.14], [9.68, 8.42, 3.69], [7.14, 5.61, 7.25], [8.47, 6.32, 9.55], [5.59, 1.17, 4.38], [8.96, 1.05, 1.51], [2.3, 10.09, 2.72], [8.92, 10.87, 3.43], [8.96, 0.35, 10.1], [7.2, 8.93, 3.03], [4.11, 8.23, 6.86], [0.16, 4.49, 3.57], [7.42, 5.05, 2.24], [0.02, 0.09, 8.63], [5.44, 10.17, 5.79], [3.69, 9.96, 0.57], [6.86, 4.62, 4.7], [3.45, 4.68, 10.55], [8.07, 9.57, 5.53], [2.73, 5.31, 3.53]], "Si": [[3.32, 9.94, 10.21], [8.88, 9.21, 6.89], [0.99, 5.15, 7.4], [8.12, 4.66, 3.65], [4.71, 0.31, 5.43], [10.29, 6.95, 3.86], [9.66, 0.51, 8.66], [7.47, 6.72, 8.38], [5.08, 1.83, 2.98], [2.66, 9.68, 4.23], [0.63, 9.79, 9.0], [5.13, 2.21, 7.69], [4.69, 5.25, 0.16], [5.0, 8.58, 5.58], [5.74, 0.13, 9.75], [8.45, 9.4, 4.01], [1.08, 2.16, 1.33], [3.09, 11.02, 1.66], [7.12, 4.3, 6.3], [3.2, 4.1, 2.58], [3.34, 4.46, 8.95]], "Sr": [[10.01, 4.52, 10.03], [1.41, 0.48, 6.53], [5.52, 6.82, 2.97], [8.65, 8.92, 10.21]]}}, "density": {"method": "The volume that VASP's r²SCAN+rVV10 gave after the learned potential's quench.", "known_error": "It was 4% from the measured density (root mean square) in 45 oxide glasses and dense films.", "g_per_cm3": 2.63}, "thermal_conductivity": {"method": "Calculated by the harmonic theory of Allen and Feldman, in r²SCAN+rVV10 without spin, by our plane-wave PAW DFT code. That relaxed the cell's atoms again at its volume, to 0.003 eV/Å, and found its force constants by perturbation theory, at 500 eV and Γ. They were interpolated to 4×4×4 wavevectors, with the long-ranged forces of the Born charges. A mode's diffusivity sums its couplings to the others by the heat flux, and we gave that sum's delta function a Gaussian's standard deviation of 1.5 meV, which is four spacings of the lower half of the modes. The modes have Bose–Einstein statistics, and the structure is frozen at every temperature. Anharmonicity, the long free paths of sound waves, any electrons' heat and a film's interfaces are left out.", "known_error": "It usually reads low, and it failed its check on films. For about 55 bulk oxide glasses at room temperature, it gave a median 0.8 of the measured value, and 0.65 to 1.1 for eight in ten. About a quarter of those were measured as diffusivities, which we multiplied by our own heat capacities. For 19 oxide and nitride films the median was 0.8 too, but that range was 0.5 to 1.6, and it predicted the changes between one laboratory's films no better than assuming none. In–Zn and In–Ga–Zn oxides read 0.45 to 0.75, and no oxide of Hf or Zr could be checked. Other temperatures are nearly unchecked, and the cold values can be much lower still, as Si₃N₄'s was at 100 K.", "at_300_k_w_per_m_k": 0.828, "along_x_y_and_z_at_300_k_w_per_m_k": [0.748, 0.89, 0.848], "by_temperature_w_per_m_k": {"100 K": 0.402, "150 K": 0.567, "200 K": 0.683, "250 K": 0.767, "300 K": 0.828, "400 K": 0.912, "500 K": 0.963, "600 K": 0.996}}, "dielectric_response": {"method": "Perturbation theory in r²SCAN+rVV10 by our DFT code, on a shifted 2×2×2 mesh, with the ions' part from the harmonic modes at Γ. One soft mode can dominate that part in a cell.", "known_error": "These weren't themselves checked against measurements. In 356 oxide cells both constants were a median 2% above those of a method in VASP, whose static constant erred by about 25% against measured oxides. That one was 1.6 to 1.8 times too high for five of nine films with much La or Zr, and only 0.4 to 0.6 of the four highest measured constants, those of Nb₂O₅, SrTa₂O₆, LaLuO₃ and a bismuth borate.", "electronic_dielectric_constant": 2.34, "static_dielectric_constant": 5.74, "mean_born_charges_e": {"Al": 2.71, "B": 2.02, "O": -1.66, "Si": 3.15, "Sr": 2.43}}, "run_times": ["r²SCAN+rVV10 relaxation, perturbation theory with a field and Allen–Feldman sums in our DFT code (101 atoms): 444 s on 16 vCPUs (AMD EPYC)."]}